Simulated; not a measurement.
{"formula": "Fe4Ni5Pt3", "space_group": "P-1", "property": "Bader charges", "method": {"name": "r²SCAN, with Bader's analysis of the density", "program": "our DFT code", "known_error": "In our tests on over 100 crystals, our DFT code's and VASP's mean charges of an element differed by 0.01 e in the median, and by about 0.3 e at most, in perchlorates, where our DFT code's match a calculation with all the electrons."}, "notes": ["Sites are numbered by element in the order of the structure's list, and are given only where an element's atoms differ by 0.05 e or more.", "A Bader charge is not an oxidation state: in a salt it's usually smaller, and in an alloy it also counts how the atoms share the space.", "Our own script averages the atoms' charges, and gives any maximum of the density on a bond between two like atoms of a non-metal or metalloid to those atoms.", "Electrons between the atoms, as in an electride, count as an atom's unless the density has a maximum there.", "The values leave out spin–orbit coupling.", "The remaining notes are on the crystal's structure and ground state.", "r²SCAN puts the magnetic metals Cr, Fe and Co too low in energy beside many of their compounds, so one that has been made can seem unstable, most of all where that element is among its competing phases.", "r²SCAN can give a metal moments that are too large, or that the real one lacks, and can choose the wrong order."], "structure": {"cell": {"a": 4.477, "b": 5.222, "c": 6.369, "alpha": 89.15, "beta": 89.33, "gamma": 90.27}, "sites": [["Fe", "2i", 0.1758, 0.2666, 0.335], ["Fe", "2i", 0.3354, 0.9991, 0.6796], ["Ni", "1a", 0, 0, 0], ["Ni", "2i", 0.338, 0.5055, 0.6659], ["Ni", "2i", 0.4974, 0.2452, 0.0072], ["Pt", "1c", 0, 0.5, 0], ["Pt", "2i", 0.17, 0.7647, 0.3379]], "relaxed_in": "r²SCAN", "starting_structure": "a calculated one from the Alexandria database"}, "values": {"mean_charges_e": {"Fe": 0.58, "Ni": 0.04, "Pt": -0.84}, "charges_of_unlike_sites_e": {"Fe1": 0.61, "Fe2": 0.55, "Ni1": 0.08, "Ni2": 0.03, "Ni3": 0.04, "Pt1": -0.67, "Pt2": -0.93}, "mean_basin_volumes_Å3": {"Fe": 10.4, "Ni": 11.1, "Pt": 17.4}}, "ground_state": {"method": "r²SCAN", "program": "our DFT code", "energy_above_hull_meV_per_atom": 81, "magnetic_order": "ferromagnetic"}, "run_times": {"this_property": ["Our DFT code, r²SCAN single point with Bader charges (12 atoms, 576 k-points, spin-polarised): 2.6 min on 16 vCPUs (Intel Xeon)."]}}